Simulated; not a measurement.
{"formula": "Pb4FeSb6S14", "space_group": "P2_1/c", "property": "relaxed structure and ground state", "method": {"name": "MS2", "program": "VASP 6.6.1", "in_general": "The crystal is relaxed with density functional theory in VASP, a plane-wave PAW code, using MS2, a meta-GGA functional, with spin. DFT starts from a learned potential's guess (PET-MAD or PET-OMat) where that lies near the starting structure, and from the starting structure too where the guess goes far. A few collinear magnetic orders are tried wherever a moment survives, and the relaxation keeps the starting symmetry unless such an order lowers it. All this is at 0 K, for perfectly ordered crystals, without zero-point energy, spin–orbit coupling, a Hubbard U or long-range dispersion forces. VASP gives the energies, forces and stresses, and our own optimiser moves the atoms and the cell, with the stress corrected for the finite cutoff. In our tests, runs on one structure settled in states up to 0.17 eV per atom apart, and volumes were up to 8% too small.", "caveats": ["Spin–orbit coupling, which is left out, may narrow or close this gap. In our tests on 186 insulators with lead, pooled over methods from PBE and r²SCAN to hybrids and G₀W₀, it took 0.3 eV off the gap in the median, and up to 1.4."]}, "structure": {"cell": {"a": 3.888, "b": 19.301, "c": 15.667, "beta": 90.58}, "sites": [["Pb", "4e", 0.0101, 0.1355, 0.1789], ["Pb", "4e", 0.0158, 0.2397, 0.4269], ["Fe", "2a", 0, 0, 0], ["Sb", "4e", 0.4678, 0.6589, 0.8661], ["Sb", "4e", 0.4456, 0.5494, 0.1058], ["Sb", "4e", 0.4677, 0.0678, 0.8208], ["S", "4e", 0.005, 0.6015, 0.5753], ["S", "4e", 0.0032, 0.0068, 0.2782], ["S", "4e", 0.0154, 0.1025, 0.498], ["S", "4e", 0.0255, 0.2038, 0.7261], ["S", "4e", 0.4814, 0.7309, 0.4456], ["S", "4e", 0.4859, 0.6591, 0.1866], ["S", "4e", 0.4978, 0.5357, 0.4145]], "relaxed_in": "MS2", "starting_structure": "a measured one from the Crystallography Open Database", "before_relaxation": {"space_group": "P2_1/c", "cell": {"a": 4.024, "b": 19.074, "c": 15.737, "beta": 91.89}, "sites": [["Pb", "4e", 0.0362, 0.1406, 0.1823], ["Pb", "4e", 0.0585, 0.2398, 0.4253], ["Fe", "2a", 0, 0, 0], ["Sb", "4e", 0.3814, 0.6591, 0.87], ["Sb", "4e", 0.3819, 0.5488, 0.1042], ["Sb", "4e", 0.4109, 0.0633, 0.8198], ["S", "4e", 0.0126, 0.6063, 0.5812], ["S", "4e", 0.031, 0.0038, 0.2859], ["S", "4e", 0.0452, 0.1021, 0.503], ["S", "4e", 0.077, 0.2036, 0.7243], ["S", "4e", 0.4301, 0.7309, 0.4479], ["S", "4e", 0.4492, 0.6591, 0.1826], ["S", "4e", 0.4767, 0.5437, 0.4042]]}}, "values": {"volume_Å3_per_atom": 23.52, "density_g_per_cm3": 5.83, "formation_energy_eV_per_atom": -0.376, "band_gap_eV": 0.81, "least_direct_gap_eV": 0.84, "magnetic_order": "none"}, "measured": ["Measured at an unlisted temperature: a = 4.024 Å, b = 19.074 Å, c = 15.737 Å and β = 91.89° (Léone et al., Solid State Sciences, 2003; COD 9012800). The relaxed volume is 2.6% smaller. In the measured cell, the relaxed fractional coordinates put the farthest atom 0.35 Å from its measured place. One Fe atom's 6 nearest S in the measured crystal lie at a mean of 2.56 Å, and in the relaxed one the same atoms lie at a mean of 2.40 Å. Either the calculation or the measurement may be at fault, since published coordinates are often much less sure than the cell."], "notes_on_the_results": {"notes": ["Relaxed Pb₄FeSb₆S₁₄: space group P2_1/c, 50 atoms in the primitive cell, 23.52 Å³ per atom, 5.83 g/cm³", "Neighbours: Pb1 has 8 S at 2.90 to 3.34 Å. Pb2 has 7 S at 2.84 to 3.33 Å. Fe has 6 S (2 at 2.29 and 4 at 2.46 Å) [FeS₆ octahedron, angles 76 to 104°]. Sb1 has 5 S (3 at 2.47 to 2.60 and 2 at 3.05 to 3.11 Å). Sb2 and Sb3 have 5 S at 2.47 to 2.96 Å [more S from 3.46 Å]. S1 has 1 Fe at 2.29 Å, 2 Sb at 2.55 and 2.68 Å and 1 Pb at 3.07 Å. S2 has 4 Sb at 2.66 to 2.96 Å and 1 Pb at 2.93 Å. S3 has 4 Sb at 2.62 to 3.11 Å and 1 Pb at 2.87 Å. S4 has 2 Sb at 2.54 and 2.60 Å (98° apart) and 2 Pb at 3.19 and 3.33 Å. S5 has 1 Sb at 2.47 Å and 4 Pb (2 at 2.84 to 2.85 and 2 at 3.28 to 3.34 Å). S6 has 1 Sb at 2.47 Å and 4 Pb at 2.90 to 3.07 Å. S7 has 2 Fe at 2.46 Å, 1 Sb at 2.48 Å and 2 Pb at 3.09 and 3.11 Å. The shortest Sb–Sb distance is 3.43 Å, Fe–Sb 3.61 Å, Pb–Fe 3.83 Å, Pb–Pb 3.89 Å and Fe–Fe 3.89 Å.", "DFT ends in this structure from the starting structure.", "Formation energy: −0.376 eV per atom, from fcc Pb (space group Fm-3m), ferromagnetic bcc Fe (space group Im-3m), rhombohedral Sb (space group R-3m) and orthorhombic S₈ (space group Fddd).", "Magnetism: no moments. A doubled cell would be over our limit of 80 atoms, and so spins that are one cell apart couldn't be opposed, as in Fe–Fe pairs at 3.89 Å. Moments that survive only when those are opposed would have been missed.", "This is the lowest state found from five collinear starts. On one structure close to the final one, rougher runs with fewer k-points give the states these energies in meV per Fe, by the share of Fe–Fe pairs that are opposed: parallel (1.7 μB on Fe), 0; all at 12.43 Å (1.7 μB on Fe), +0.7. With each relaxed and with the full k-points, this state lies 146 meV per Fe below parallel spins.", "Band gap (MS2): 0.81 eV, indirect, from a point near k = (0, 0, 0.11) to a point near k = (0, 0, 0.39). At their nearest, the two edges' k-points lie 0.11 Å⁻¹ apart. The least direct gap is 0.84 eV, at a point near k = (0, 0.01, 0.34). Spin–orbit coupling, which is left out, may narrow or close this gap. In our tests on 186 insulators with lead, pooled over methods from PBE and r²SCAN to hybrids and G₀W₀, it took 0.3 eV off the gap in the median, and up to 1.4. Here k is in the reciprocal axes of the conventional cell."]}, "run_times": {"this_calculation": ["The learned potential PET-OMat, first guess at the structure, which DFT may not use (50 atoms): 16 s on 4 vCPUs (AMD EPYC).", "VASP, MS2 single point, 7 runs (50 atoms, light settings): from 29 min (8 k-points) to 2.4 h (20 k-points, spin-polarised) on 16 vCPUs, summing to 8.0 h.", "VASP, MS2 single point, 2 runs (50 atoms, 32 k-points, spin-polarised): 2.1 to 2.3 h each on 32 vCPUs (AMD EPYC).", "The learned potential PET-OMat, finite-difference Hessian to precondition DFT's relaxation, 11 runs (50 atoms): 13 to 21 s each on 4 vCPUs, summing to 3.0 min.", "VASP, MS2 relaxation, unfinished (50 atoms, 10 k-points, spin-polarised): 10 h on 32 vCPUs (Intel Xeon).", "VASP, MS2 relaxation, 10 runs (50 atoms): from 1.9 h (6 k-points, spin-polarised, 4 steps) to 6.6 h (10 k-points, spin-polarised, 7 steps) on 32 vCPUs, summing to 39 h.", "VASP, MS2 single point with band energies (50 atoms, 16 k-points, bands at 175 k-points): 4.5 h on 32 vCPUs (Intel Xeon).", "Together these used 1976 vCPU-hours."]}}